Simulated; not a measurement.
{"formula": "CdZnTe2", "space_group": "Cm", "property": "lattice thermal conductivity", "of": {"temperature_K": 300}, "method": {"name": "the phonons' Boltzmann equation with three-phonon, four-phonon and isotope scattering, and wave-like tunnelling between branches, on forces from r²SCAN+rVV10", "program": "The DFT code, phono3py 4.13 and FourPhonon 1.3, with our own scripts for the force constants", "known_error": "In our test of r²SCAN near 300 K on 44 crystals that are bonded in three dimensions, it lay typically 13% above single crystals' measured values and 50% above polycrystals', and one in ten was off by a factor of 2."}, "notes": ["Cd and Zn are ordered here on sites with like surroundings, over which a real sample may mix them at random. The conductivity is the ordered model's. Scattering by disorder is left out, so the disordered alloy's may be several times lower, above all where it mixes unlike masses.", "The conductivity is a mean over directions, for the perfect lattice as it is at 0 K, whether or not that survives to this temperature.", "The force constants were fitted to the forces in 178 randomly displaced supercells, with Born charges found by perturbation theory with r²SCAN.", "The strongest bonds set the cubic forces' share, which says little of a loosely held atom.", "The carriers' medians are weighted by the heat that each mode carries, and that of the free path needn't be the product of the other two. These medians follow whichever modes still carry the heat, so more scattering can raise them.", "Branches are counted from the lowest at each wavevector.", "The phonons' mesh has 1,350 wavevectors, and a listed mode's share of the heat is that of all its equivalent wavevectors together. The modes nearest Γ also stand for the longer waves that the mesh misses, so their shares, and those of the lowest frequencies, depend on the mesh. The four-phonon rates are sampled at random, so the lifetime and share of a mode that is scattered mostly that way can be far off.", "Tunnelling between branches is in the conductivity, and is left out of the shares of the heat and of the medians. Tunnelling isn't calculated again for any figure in grains, with one isotope or without four-phonon scattering.", "The grains' walls are taken to scatter every phonon.", "Wavevectors q are in the reciprocal axes of the conventional cell.", "The values leave out spin–orbit coupling.", "The remaining notes are on the crystal's structure and ground state.", "The gap in r²SCAN+rVV10 is typically 20 to 30% too narrow, by our tests.", "With spin–orbit coupling a gap in r²SCAN+rVV10 is usually too narrow, so it needn't be nearer the real one than the gap without."], "values": {"conductivity_W_per_m_K": 4.8, "conductivity_by_axis_W_per_m_K": {"a": 4.5, "b": 5.1, "c": 4.9}, "principal_conductivities_W_per_m_K": [4.3, 5.0, 5.1], "isotopically_pure_conductivity_W_per_m_K": 4.9, "conductivity_in_100_nm_grains_W_per_m_K": 2.4, "lattice_thermal_diffusivity_mm2_per_s": 3.7, "isochoric_heat_capacity_MJ_per_m3_K": 1.29, "heat_carriers": {"median_free_path_nm": 120, "median_speed_km_per_s": 1.7, "median_lifetime_ps": 66, "percent_of_heat_capacity_that_carries_half_the_heat": 0.88}, "frequency_below_which_heat_is_carried_cm-1": {"50%": 25, "90%": 69}, "percent_of_heat_by_frequency_cm-1": {"0 to 20": 33, "20 to 30": 27, "30 to 40": 15, "40 to 50": 6, "50 to 60": 6, "60 to 70": 4, "70 to 80": 2, "80 to 90": 2, "90 to 100": 2, "over 100": 4}, "percent_of_heat_by_branch": {"1": 26, "2": 26, "3": 18, "4": 5, "5": 4, "6": 3, "7 to 24": 18}, "modes_that_carry_the_most_heat": [{"branch": 3, "at": "q = (0, 0, 1/9)", "equivalent_wavevectors": 2, "frequency_cm-1": 17, "speed_km_per_s": 3.6, "lifetime_ps": 210, "percent_of_heat": 2.7}, {"branch": 3, "at": "q = (1/5, 0, 0)", "equivalent_wavevectors": 2, "frequency_cm-1": 17, "speed_km_per_s": 3.7, "lifetime_ps": 200, "percent_of_heat": 2.5}, {"branch": 3, "at": "q = (0, 1/15, 0)", "equivalent_wavevectors": 2, "frequency_cm-1": 18, "speed_km_per_s": 3.5, "lifetime_ps": 180, "percent_of_heat": 2.3}, {"branch": 3, "at": "q = (1/5, 0, −1/9)", "equivalent_wavevectors": 2, "frequency_cm-1": 23, "speed_km_per_s": 3.7, "lifetime_ps": 140, "percent_of_heat": 1.8}, {"branch": 3, "at": "q = (1/5, 1/15, 0)", "equivalent_wavevectors": 4, "frequency_cm-1": 23, "speed_km_per_s": 3.4, "lifetime_ps": 82, "percent_of_heat": 1.6}, {"branch": 3, "at": "q = (0, 1/15, 1/9)", "equivalent_wavevectors": 4, "frequency_cm-1": 25, "speed_km_per_s": 3.6, "lifetime_ps": 66, "percent_of_heat": 1.4}, {"branch": 2, "at": "q = (0, 1/15, 1/9)", "equivalent_wavevectors": 4, "frequency_cm-1": 13, "speed_km_per_s": 2.4, "lifetime_ps": 150, "percent_of_heat": 1.4}, {"branch": 2, "at": "q = (1/5, 1/15, 0)", "equivalent_wavevectors": 4, "frequency_cm-1": 14, "speed_km_per_s": 2.1, "lifetime_ps": 180, "percent_of_heat": 1.4}], "heat_capacity_weighted_anharmonic_linewidth_percent_of_frequency": 1.6, "cubic_forces_at_classical_thermal_displacements_percent_of_harmonic": 23, "four_phonon_percent_of_heat_carrying_phonons_scattering": 23, "tunnelling_percent_of_conductivity": 2}, "measured": ["Measured on Cd0.5Zn0.5Te (alloy, F-43m): thermal conductivity 2.473 W/(m K) (295 K, photopyroelectric diffusivity and effusivity)."], "structure": {"cell": {"a": 14.74, "b": 4.433, "c": 7.747, "beta": 99.74}, "sites": [["Cd", "2a", 0, 0, 0], ["Cd", "2a", 0.2449, 0, 0.7371], ["Zn", "2a", 0.4938, 0, 0.4858], ["Zn", "2a", 0.7488, 0, 0.2468], ["Te", "2a", 0.1938, 0, 0.0712], ["Te", "2a", 0.4383, 0, 0.7911], ["Te", "2a", 0.6753, 0, 0.5347], ["Te", "2a", 0.9306, 0, 0.3174]], "relaxed_in": "r²SCAN+rVV10", "starting_structure": "a calculated one from the Alexandria database"}, "ground_state": {"method": "r²SCAN+rVV10", "program": "dft", "energy_above_hull_meV_per_atom": 8, "magnetic_order": "none"}, "notes_on_the_results": {"notes": ["The direction of the lowest principal value lies 18° from the normal to b and c.", "The conductivity would be 36% higher without four-phonon scattering, and 1% lower in the relaxation-time approximation.", "Our own correction for the longest sound waves, which phono3py's mesh samples poorly, gives 12% of the conductivity.", "A separate calculation of its harmonic spectrum, by frozen waves, found no imaginary mode at its own wavevectors."]}, "run_times": {"this_property": ["Drawing of randomly displaced supercells: 1 s on 4 vCPUs (AMD EPYC).", "r²SCAN+rVV10 single point, 162 runs: from 9 s (32 atoms, 2×2×2 k-mesh) to 31 s (40 atoms, 9 k-points) on 16 vCPUs, summing to 35 min.", "r²SCAN+rVV10 single point, 20 runs (24 atoms): from 16 s (2×2×2 k-mesh) to 23 s (8 k-points) on 4 vCPUs (AMD EPYC), summing to 6.7 min.", "r²SCAN DFPT permittivity and Born charges with their ground state (8 atoms, 96 k-points, 432-point k-mesh for the density and further k-points of its own for the field's response): 2.3 min on 16 vCPUs (AMD EPYC).", "phono3py and FourPhonon, phonon Boltzmann transport with three-phonon scattering and randomly sampled four-phonon processes, after a fit of force constants to given forces (8 atoms, 1,350 three-phonon q-points): 5.7 min on 16 vCPUs (Intel Xeon).", "Together these used 12 vCPU-hours."]}}